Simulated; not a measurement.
{"material": "amorphous Sb₃₇Ge₂₁Te₄₂", "family": "selector and phase-change alloys", "design": {"base": "Te", "second": "Ge", "second_percent": 21, "third": "Sb", "third_percent": 37, "fourth": null, "fourth_percent": 0}, "nominal_atomic_percent": {"Ge": 21.0, "Sb": 37.0, "Te": 42.0}, "method": "One cell of this glass, which learned potentials quenched from the melt and DFT then relaxed. One cell's values scatter about the glass's. The melts were cooled under a load, which was chosen to bring six trial glasses near their measured densities. So fast a quench leaves more disorder than a real glass has, and the composition may really crystallise or unmix. The cells were relaxed in r²SCAN+rVV10 at one k-point, without spin, first by VASP and then more tightly by our DFT code, which moved this cell's atoms by up to 0.30 Å. The density, the neighbours, the spectrum and HSE06's levels are our DFT code's, of the cells as it left them. The moduli, the formation energy and any dielectric constant are VASP's, of the cells as VASP had left them. A cell counts as relaxed if no force is over 0.15 eV/Å. A learned potential proposes how the ions follow a strain or a field, and directions in which it slides are pinned. That can leave one cell's modulus a fifth too high. The moduli are Voigt's averages, an upper bound. Neighbours are counted within 0.4 Å of the sum of their covalent radii but not across four-membered rings, and their means are over the atoms. The mean bond length averages each kind of bond's median. The formation energy is from the elements' crystals and molecules, whose runs had their own cutoff and k-meshes, with no correction. The electrons' responses are plain r²SCAN's. The spectrum is our DFT code's, of independent electrons on a 2×2×2 mesh, with the empty bands raised by HSE06's shift. Tauc's line is fitted where α is 100,000 to 400,000 per cm. The index is at 1550 nm, from that spectrum alone. The index leaves out the defects' absorption, below the Tauc gap or under 0.25 eV in r²SCAN. A nearly gapless cell's index can be a fifth from the others'. In plain r²SCAN this cell's gap is 0.45 eV at Γ, but 0.23 eV on the spectrum's mesh, so a gap at Γ overstates its band gap.", "check_against_measurements": {"summary": "Against measurements on chalcogenide films and glasses, this method's mean error, and its root-mean-square error in a change, were: density 3% low and 4% (32 cases, and 1 with no value); Young's modulus 14% low and 20% (32 cases); index 7% high and 11% (18 cases); dielectric constant κ 4% high and 24% (8 cases, and 2 with no value); Tauc gap 22% low and 29% (27 cases). Over amorphous materials of all sorts, they were 1% high and 2% for 50 bond lengths, and 1% high and 13% for 53 coordination numbers. Between like materials the Tauc gap did no better than predicting no change. There were too few cases to judge dielectric constant κ. No formation energy or thermal conductivity was compared. The check didn't have our DFT code's relaxation, spectra and levels, so the errors with those are untested.", "properties": {"density": {"bar": "met", "least_change_taken_as_resolved": "10%"}, "Young's modulus": {"bar": "missed, with an error in a change of 20%, against a bar of 13% and 44% for predicting no change", "least_change_taken_as_resolved": "22%"}, "refractive index": {"bar": "missed, with an error in a change of 11%, against a bar of 3.5% and 22% for predicting no change", "least_change_taken_as_resolved": "13%"}, "mean bond length": {"bar": "missed, with an error in a change of 2.7% among films, against a bar of 2% and 22% for predicting no change", "least_change_taken_as_resolved": "4%"}, "mean coordination number": {"bar": "missed, with an error in a change of 13% (15% among films), against a bar of 10% and 69% for predicting no change", "least_change_taken_as_resolved": "17%"}}, "failed": {"Tauc gap, between like materials": "an error in a change of 29%, against a bar of 9% and 24% for predicting no change"}}, "atoms_in_the_cell": {"Ge": 21, "Sb": 36, "Te": 41}, "density_g_per_cm3": 5.799, "youngs_modulus_gpa": null, "mean_coordination": 3.02, "mean_bond_length_angstrom": 2.812, "formation_energy_ev_per_atom": 0.068, "refractive_index": 5.47, "tauc_gap_ev": 0.37, "bulk_modulus_gpa": null, "shear_modulus_gpa": null, "hse06_gap_between_levels_at_gamma_ev": 0.629, "failures": ["It gave no response to a field. As VASP had left it, its gap in r²SCAN is under 0.25 eV on the spectrum's finer mesh, which is too narrow for a finite field, and its response is left out."], "structure_from_the_learned_potential": {"cubic_cell_side_angstrom": 14.584, "positions_angstrom": {"Ge": [[3.962, 7.589, 11.329], [2.158, 2.359, 4.066], [2.707, 13.837, 11.193], [9.236, 10.799, 0.625], [5.481, 5.629, 0.884], [3.438, 9.215, 3.528], [8.358, 1.664, 7.469], [3.646, 7.129, 0.191], [8.109, 3.626, 10.675], [7.639, 8.897, 12.119], [3.805, 4.339, 9.114], [0.223, 10.174, 11.158], [6.543, 2.025, 13.792], [9.843, 4.822, 5.532], [13.939, 9.449, 4.14], [10.977, 7.335, 3.14], [13.247, 2.318, 0.981], [4.779, 10.727, 9.426], [10.047, 1.427, 4.136], [13.45, 11.209, 8.966], [5.258, 6.255, 9.615]], "Sb": [[7.032, 13.202, 9.052], [13.171, 14.256, 7.89], [12.61, 3.47, 11.864], [13.97, 13.119, 0.006], [3.232, 11.178, 1.748], [13.349, 3.513, 5.438], [2.506, 6.858, 2.681], [3.784, 14.576, 1.639], [11.41, 7.538, 14.057], [10.703, 10.76, 6.028], [7.244, 6.16, 13.448], [10.556, 13.903, 9.125], [11.61, 4.789, 7.614], [0.31, 9.551, 0.228], [9.663, 4.777, 12.708], [6.071, 8.797, 3.462], [4.734, 4.102, 6.6], [8.102, 0.509, 2.148], [14.578, 1.301, 11.509], [2.55, 9.306, 9.832], [2.384, 5.899, 12.689], [6.244, 1.423, 9.052], [5.003, 12.074, 7.161], [10.943, 8.074, 7.15], [1.948, 7.803, 7.431], [10.327, 7.249, 11.383], [6.991, 10.321, 5.835], [10.748, 1.363, 13.429], [6.945, 12.498, 3.914], [4.061, 12.926, 3.944], [6.062, 14.002, 0.032], [2.091, 1.275, 7.873], [9.983, 13.657, 0.547], [12.793, 6.06, 10.305], [12.696, 0.72, 5.247], [4.682, 2.309, 3.084]], "Te": [[14.302, 7.464, 2.015], [5.612, 5.889, 3.497], [7.724, 5.758, 8.981], [12.871, 7.077, 5.324], [13.4, 11.55, 6.156], [1.459, 5.447, 9.282], [3.228, 2.169, 10.509], [12.301, 14.058, 11.858], [9.067, 13.893, 6.532], [7.018, 9.399, 9.545], [8.921, 7.203, 4.97], [8.311, 3.081, 0.92], [13.967, 2.287, 8.696], [6.573, 11.266, 1.368], [5.698, 4.01, 12.165], [13.54, 8.519, 8.614], [8.755, 11.226, 12.636], [4.775, 7.258, 7.191], [11.381, 10.033, 3.243], [1.635, 11.867, 12.794], [2.448, 10.267, 5.693], [8.91, 7.964, 0.787], [10.306, 2.656, 8.977], [0.34, 3.62, 2.698], [3.966, 3.492, 0.646], [4.865, 9.148, 13.313], [5.175, 12.557, 11.303], [8.34, 0.808, 12.028], [13.598, 4.619, 14.162], [2.004, 4.2, 5.913], [4.872, 1.107, 6.538], [12.115, 13.863, 2.291], [0.504, 11.794, 2.408], [1.132, 0.128, 5.037], [12.301, 10.306, 13.806], [10.775, 11.084, 9.298], [11.213, 3.877, 3.415], [1.977, 13.126, 8.714], [7.949, 2.99, 5.233], [0.115, 7.66, 12.463], [0.77, 1.027, 14.419]]}}, "structure_relaxed_by_dft": {"cubic_cell_side_angstrom": 14.721, "positions_angstrom": {"Ge": [[3.911, 7.644, 11.357], [2.155, 2.422, 4.08], [2.792, 13.977, 11.166], [9.39, 10.87, 0.641], [5.54, 5.733, 0.827], [3.489, 9.278, 3.467], [8.506, 1.641, 7.63], [3.573, 7.103, 0.103], [7.992, 3.73, 10.702], [7.433, 9.125, 12.316], [3.883, 4.303, 9.194], [0.247, 10.347, 11.207], [6.526, 2.108, 13.835], [10.053, 4.846, 5.633], [14.154, 9.532, 4.246], [11.156, 7.38, 3.257], [13.438, 2.417, 1.164], [4.865, 10.767, 9.415], [9.921, 1.615, 3.998], [13.81, 11.248, 8.927], [5.298, 6.283, 9.681]], "Sb": [[7.071, 13.318, 9.196], [13.18, 14.451, 8.02], [12.668, 3.53, 12.141], [13.941, 13.309, 14.686], [3.307, 11.301, 1.762], [13.357, 2.991, 5.41], [2.553, 6.887, 2.673], [3.807, 0.06, 1.652], [11.507, 7.585, 14.252], [10.939, 10.828, 6.109], [7.312, 6.332, 13.523], [10.672, 14.009, 9.415], [11.938, 4.459, 7.567], [0.354, 9.626, 0.251], [9.625, 4.815, 12.68], [6.144, 8.879, 3.434], [4.766, 4.169, 6.639], [7.958, 0.506, 2.138], [14.652, 1.405, 11.687], [2.571, 9.417, 9.855], [2.344, 5.863, 12.647], [6.294, 1.44, 9.078], [5.153, 12.207, 7.18], [11.255, 8.162, 7.26], [2.008, 7.884, 7.452], [10.591, 7.264, 11.524], [7.045, 10.31, 5.838], [10.65, 1.426, 13.825], [6.938, 12.573, 3.957], [4.025, 13.074, 3.934], [6.074, 14.224, 14.703], [2.186, 1.236, 7.785], [10.012, 13.814, 0.691], [13.136, 6.037, 10.668], [12.03, 0.44, 5.422], [4.662, 2.362, 3.079]], "Te": [[14.509, 7.51, 2.003], [5.889, 6.007, 3.436], [7.76, 5.828, 8.996], [13.074, 7.113, 5.394], [13.662, 11.622, 6.115], [1.56, 5.502, 9.357], [3.23, 2.116, 10.585], [12.304, 14.367, 12.153], [9.188, 13.962, 6.777], [7.186, 9.607, 9.635], [9.132, 7.275, 5.112], [8.213, 3.089, 0.957], [14.163, 2.26, 8.76], [6.74, 11.459, 1.341], [5.671, 4.184, 12.273], [13.786, 8.588, 8.722], [8.862, 11.303, 12.764], [4.837, 7.348, 7.255], [11.548, 10.103, 3.337], [1.504, 12.147, 12.791], [2.541, 10.309, 5.681], [8.991, 8.037, 0.793], [10.302, 2.783, 9.17], [0.514, 3.813, 2.653], [4.001, 3.573, 0.637], [4.674, 9.221, 13.387], [5.127, 12.561, 11.363], [8.427, 0.898, 12.201], [13.64, 4.692, 14.429], [2.036, 4.187, 6.027], [5.008, 1.137, 6.484], [12.282, 14.105, 2.306], [0.525, 11.79, 2.294], [1.024, 0.281, 5.069], [12.462, 10.312, 13.952], [11.17, 11.225, 9.488], [11.341, 3.924, 3.454], [2.07, 13.247, 8.704], [8.071, 3.077, 5.464], [0.117, 7.626, 12.528], [0.718, 0.996, 14.606]]}}, "structure_as_vasp_had_left_it": {"cubic_cell_side_angstrom": 14.731, "positions_angstrom": {"Ge": [[3.917, 7.628, 11.364], [2.152, 2.396, 4.107], [2.806, 13.971, 11.208], [9.4, 10.858, 0.623], [5.547, 5.719, 0.823], [3.484, 9.262, 3.459], [8.5, 1.634, 7.62], [3.57, 7.083, 0.104], [7.998, 3.717, 10.704], [7.423, 9.115, 12.328], [3.908, 4.286, 9.205], [0.239, 10.327, 11.208], [6.527, 2.101, 13.849], [10.004, 4.9, 5.645], [14.177, 9.587, 4.244], [11.155, 7.415, 3.263], [13.407, 2.4, 1.162], [4.864, 10.764, 9.42], [9.987, 1.61, 4.05], [13.805, 11.26, 8.93], [5.317, 6.277, 9.685]], "Sb": [[7.097, 13.292, 9.174], [13.207, 14.485, 8.003], [12.703, 3.533, 12.144], [13.934, 13.301, 14.691], [3.304, 11.29, 1.748], [13.386, 3.27, 5.53], [2.549, 6.863, 2.677], [3.794, 0.044, 1.64], [11.52, 7.559, 14.255], [10.929, 10.884, 6.063], [7.318, 6.331, 13.522], [10.67, 14.026, 9.371], [11.797, 4.599, 7.67], [0.361, 9.615, 0.242], [9.638, 4.803, 12.683], [6.146, 8.879, 3.43], [4.801, 4.149, 6.644], [7.998, 0.496, 2.15], [14.69, 1.402, 11.685], [2.573, 9.405, 9.864], [2.35, 5.836, 12.651], [6.299, 1.407, 9.086], [5.141, 12.206, 7.178], [11.223, 8.235, 7.268], [2.007, 7.872, 7.454], [10.601, 7.259, 11.516], [7.046, 10.323, 5.838], [10.667, 1.418, 13.807], [6.931, 12.588, 3.958], [4.007, 13.068, 3.934], [6.099, 14.213, 0.011], [2.187, 1.238, 7.823], [10.023, 13.808, 0.665], [13.149, 6.033, 10.643], [12.269, 0.635, 5.4], [4.66, 2.341, 3.089]], "Te": [[14.515, 7.512, 2.028], [5.913, 5.997, 3.433], [7.791, 5.837, 9.004], [13.057, 7.175, 5.41], [13.657, 11.68, 6.114], [1.577, 5.487, 9.369], [3.245, 2.099, 10.613], [12.319, 14.38, 12.128], [9.201, 13.984, 6.733], [7.171, 9.574, 9.639], [9.112, 7.341, 5.117], [8.221, 3.085, 0.964], [14.181, 2.286, 8.775], [6.74, 11.441, 1.344], [5.662, 4.186, 12.285], [13.795, 8.598, 8.716], [8.869, 11.288, 12.753], [4.844, 7.325, 7.246], [11.553, 10.147, 3.305], [1.488, 12.134, 12.814], [2.514, 10.292, 5.671], [8.996, 8.03, 0.787], [10.302, 2.744, 9.201], [0.477, 3.767, 2.695], [3.994, 3.556, 0.642], [4.651, 9.218, 13.401], [5.16, 12.56, 11.366], [8.425, 0.896, 12.188], [13.67, 4.69, 14.443], [2.056, 4.173, 6.049], [5.009, 1.108, 6.488], [12.277, 14.122, 2.305], [0.519, 11.802, 2.286], [1.057, 0.237, 5.1], [12.472, 10.295, 13.942], [11.158, 11.237, 9.472], [11.353, 3.977, 3.493], [2.058, 13.254, 8.744], [8.067, 3.088, 5.463], [0.128, 7.616, 12.545], [0.699, 0.988, 14.623]]}}, "electronic_dielectric_constant": null, "notes_on_the_results": {"why_null": "Values of youngs_modulus_gpa, bulk_modulus_gpa and shear_modulus_gpa that aren't known to be sound are left out."}, "run_times": ["melt and quench on a learned NEP in LAMMPS, and an anneal on PET-MAD-S 1.6, 6 runs (98 to 102 atoms): 804 to 1,618 s each on 4 vCPUs (AMD EPYC, Intel Xeon).", "r²SCAN+rVV10 relaxation in our DFT code, 6 runs (98 to 102 atoms): 94 to 292 s each on 8 vCPUs (AMD EPYC).", "r²SCAN optical spectrum and HSE06 levels in our DFT code, 6 runs (98 to 102 atoms): 102 to 188 s each on 16 vCPUs (AMD EPYC, Intel Xeon)."]}